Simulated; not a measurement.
{"formula": "K2CdGeSe4", "space_group": "I-4", "property": "relaxed structure and formation energy", "method": {"name": "r²SCAN+rVV10", "program": "dft"}, "notes": ["A learned potential took the relaxation's first steps, and DFT finished it. No distortion of lower symmetry was looked for, except any that an order of spins or orbitals brings, so the crystal may be unstable against one.", "The hull is built from a list of measured and predicted phases of these elements, in the same method. Most of those were relaxed by a learned potential and then loosely by DFT, which in a few left the potential's cell as it was.", "A label such as K1 counts that element's sites, in the structure's order.", "The formation energy is relative to bcc K, hcp Cd, diamond Ge and trigonal Se.", "The gap in r²SCAN+rVV10 is typically 20 to 30% too narrow, by our tests."], "values": {"formation_energy_eV_per_atom": -0.922, "energy_above_hull_meV_per_atom": 42, "cohesive_energy_eV_per_atom": 3.18, "band_gap_eV": 2.01, "gap_is_direct": true, "least_direct_gap_eV": 2.01, "density_g_per_cm3": 4.03, "volume_Å3_per_atom": 29.8, "magnetic_order": "none", "dimensions_of_bonding": 3, "is_polar": false, "nearest_neighbours_Å": {"Ge–Se": 2.36, "Cd–Se": 2.64, "K–Se": 3.15}, "neighbours": {"K1": "4 Se at 3.15 Å [KSe₄, with angles of 95 and 147°; 4 more Se at 4.11 Å]", "K2": "8 Se (4 at 3.54 and 4 at 3.62 Å) [KSe₈ triangular dodecahedron]", "Cd": "4 Se at 2.64 Å [CdSe₄, with angles of 97 and 140°]", "Ge": "4 Se at 2.36 Å [GeSe₄ tetrahedron, angles 105 to 120°]", "Se": "1 Ge at 2.36 Å, 1 Cd at 2.64 Å (Ge–Se–Cd 119°) and 3 K (1 at 3.15, 1 at 3.54 and 1 at 3.62 Å)"}, "lowest_mixture_of_other_formulas": [{"formula": "K2GeSe3", "space_group": "P-1", "share_of_atoms": 0.75, "formation_energy_eV_per_atom": -1.009, "structure_is_from": "the Materials Project"}, {"formula": "CdSe", "space_group": "P6_3mc", "share_of_atoms": 0.25, "formation_energy_eV_per_atom": -0.726, "structure_is_from": "the Materials Project"}], "energy_above_that_mixture_meV_per_atom": 17}, "structure": {"cell": {"a": 7.552, "c": 8.362}, "sites": [["K", "2a", 0, 0, 0], ["K", "2c", 0, 0.5, 0.25], ["Cd", "2b", 0, 0, 0.5], ["Ge", "2d", 0, 0.5, 0.75], ["Se", "8g", 0.1633, 0.2847, 0.6077]], "relaxed_in": "r²SCAN+rVV10", "before_relaxation": {"source": "a calculated one from the Alexandria database", "space_group": "I-4", "cell": {"a": 7.628, "c": 8.777}, "sites": [["K", "2a", 0, 0, 0], ["K", "2c", 0, 0.5, 0.25], ["Cd", "2b", 0, 0, 0.5], ["Ge", "2d", 0, 0.5, 0.75], ["Se", "8g", 0.162, 0.2844, 0.61]]}}, "notes_on_the_results": {"notes": ["Through its 4 Se, Cd shares corners with 4 Ge. Through its 4 Se, Ge shares corners with 4 Cd. That count leaves out K.", "The crystal lies 42 meV per atom above another structure of this formula, one from Alexandria in space group I-42m. That structure has a formation energy of −0.964 eV per atom and 26.9 Å³ per atom, and is listed with 8 atoms in its primitive cell. On its own mesh of k-points, that structure's gap is 2.1 eV in r²SCAN+rVV10.", "No moments survive from a start with parallel spins.", "The band gap is direct, at Γ."], "on_the_method": {"known_error": "On compounds with a large volume per atom in our tests, it missed measured formation enthalpies by 0.06 eV per atom and volumes by 1.7% on average. Its competing phases and elements may have used any of our builds. Put on one zero, their energies agreed within 0.13 meV per atom in nine of ten, but about one magnetic run in fifty ended in another state."}}, "run_times": {"relaxation_and_ground_state": ["The learned potential PET-MAD, first guess at the structure, which DFT may not use (8 atoms): 12 s on 4 vCPUs (Intel Xeon).", "r²SCAN+rVV10 single point, 2 runs (8 atoms): 16 s (45 k-points, spin-polarised) and 19 s (192 k-points) on 4 vCPUs (Intel Xeon).", "r²SCAN+rVV10 relaxation (8 atoms, 45 k-points, 5 steps): 27 s on 4 vCPUs (Intel Xeon).", "r²SCAN+rVV10 single point with band energies, 2 runs (8 atoms, 45 k-points): 9 s (bands at 3 k-points) and 21 s (bands at 41 k-points) on 4 vCPUs (Intel Xeon).", "Together these used 6.9 vCPU-minutes."]}}